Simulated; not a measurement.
{"formula": "Mn1.25V3.75SiB2", "space_group": "I4/mcm", "property": "random alloy", "of": {"alloy": "(Mn1-xVx)5SiB2", "x": 0.75}, "method": {"name": "r²SCAN on a special quasirandom cell of 64 atoms, at 0 K and without the entropy of mixing", "program": "The DFT code, and icet 4.0 for the arrangement", "known_error": "We have no test on such alloys, and in our tests on eight alloys of two metals, the mixing energy missed the measured or fitted one by 17 meV per atom on average, and by 48 in Cu–Au."}, "notes": ["In our tests on metals, r²SCAN made strong magnets' moments 14% too large on average, and gave moments to many that have no magnetic order, which can also shift a mixing energy.", "Mn is spread evenly over 2 kinds of site, though real atoms may prefer one."], "values": {"mixing_energy_meV_per_atom": 14.1, "interaction_parameter_eV_per_shared_site": 0.12, "formation_energy_eV_per_atom": -0.641, "net_spin_moment_μB_per_atom": 0.23, "mean_sizes_of_spin_moments_in_atomic_spheres_μB": {"Mn": 2.07, "V": 0.16}, "density_g_per_cm3": 5.94, "volume_Å3_per_atom": 10.82, "volume_above_vegards_law_percent": -0.1}, "structure": {"cell": {"a": 5.712, "c": 10.608}, "sites": [[{"Mn": 0.25, "V": 0.75}, "4c", 0, 0, 0], [{"Mn": 0.25, "V": 0.75}, "16l", 0.1686, 0.6686, 0.1375], ["Si", "4a", 0, 0, 0.25], ["B", "8h", 0.3839, 0.8839, 0]], "relaxed_in": "r²SCAN", "starting_structure": "one between the relaxed Mn5SiB2 and V5SiB2, both begun in the structure of Mn5SiB2, which is a calculated one from the Materials Project"}, "ground_state": {"method": "r²SCAN", "program": "dft", "energy_above_hull_meV_per_atom": 55}, "notes_on_the_results": {"notes": ["Among measured and predicted phases the hull is of V5SiB2 (I4/mcm), VB (Cmcm) and Mn2VSi (Fm-3m), and lies 41 meV per atom below the end members in this structure, from which the mixing energy is taken.", "The mixing energy takes the end members on the cell's own k-points, and would be 14.0 meV per atom with them on their usual meshes. In our tests on small cells of metals, the k-points left errors of up to 4 meV per atom in the mixing energy.", "The cell's spins were started in the ferromagnetic order that was found for Mn5SiB2. No other start was tried, so a lower state may exist, and a real alloy's spins may be disordered. The mixing energy is taken from each end member's own lowest state, which for V5SiB2 has no moments.", "Of its spins, 10 of the 10 on V ended against the net moment, and none had turned over.", "The structure is the supercell's average, in Mn5SiB2's symmetry, and the atoms lie up to 0.08 Å from its sites. A learned potential took the relaxation's first steps, and DFT finished it.", "The formation energy is relative to antiferromagnetic δ-Mn (lower in r²SCAN than its usual form), bcc V, diamond Si and α-rhombohedral B."]}, "run_times": {"this_property": ["r²SCAN single point, 5 runs: from 8 s (16 atoms, 75 k-points, spin-polarised) to 88 s (32 atoms, 144 k-points, spin-polarised, light settings) on 4 vCPUs, summing to 2.5 min.", "r²SCAN single point, 12 runs (spin-polarised): from 7 s (16 atoms, 245 k-points, light settings) to 19 s (32 atoms, 144 k-points, light settings) on 16 vCPUs, summing to 2.3 min.", "r²SCAN single point, 4 runs (spin-polarised): from 3 s (32 atoms, 144 k-points, light settings) to 4 s (32 atoms, 294 k-points) on one H100 GPU, summing to 14 s.", "r²SCAN relaxation (16 atoms, 245 k-points, spin-polarised, 7 steps): 47 s on 4 vCPUs (Intel Xeon 6975P-C).", "r²SCAN relaxation, 2 runs (32 atoms, 128 k-points, spin-polarised): 6 s (6 steps) and 6 s (8 steps) on one H100 GPU.", "r²SCAN relaxation (16 atoms, 200 k-points, spin-polarised, 7 steps): 10 s on 16 vCPUs (AMD EPYC).", "r²SCAN single point, with its SCF unconverged (16 atoms, 288 k-points, spin-polarised, light settings): 7.1 min on 4 vCPUs (Intel Xeon Platinum 8488C).", "r²SCAN single point (16 atoms, 288 k-points, spin-polarised, light settings): 17 s on one H100 GPU.", "r²SCAN single point (16 atoms, 245 k-points, spin-polarised, light settings): 8.1 min on 4 vCPUs (Intel Xeon 6975P-C).", "r²SCAN single point with band energies (16 atoms, 600 k-points, bands at 153 k-points, spin-polarised): 17 s on 16 vCPUs (AMD EPYC).", "The learned potential PET-OMat, first guess at the structure, which DFT may not use (16 atoms): 8 s on 4 vCPUs (AMD EPYC).", "r²SCAN single point, 8 runs (16 atoms): from 10 s (245 k-points, light settings) to 49 s (600 k-points) on 4 vCPUs (AMD EPYC), summing to 2.5 min.", "r²SCAN single point, 7 runs (spin-polarised): from 12 s (16 atoms, 245 k-points, light settings) to 5.8 min (64 atoms, 150 k-points) on 16 vCPUs, summing to 8.0 min.", "r²SCAN relaxation, 2 runs (5 steps): 10 s (16 atoms, 245 k-points) and 7.5 min (64 atoms, 64 k-points, spin-polarised) on 16 vCPUs (AMD EPYC).", "r²SCAN single point with band energies (16 atoms, 245 k-points, bands at 114 k-points): 11 s on 16 vCPUs (AMD EPYC).", "The learned potential PET-OMat, relaxations of the shaken end members, with the choice of their supercell (64 atoms): 23 s on 4 vCPUs (AMD EPYC).", "icet and the learned potential PET-OMat, search for a special quasirandom structure, and its relaxation to start DFT from (64 atoms): 29 s on 4 vCPUs (AMD EPYC).", "Together these used 6.4 vCPU-hours and 44 s of an H100.", "Its runs, timed or not, include those on its pure end members."]}}